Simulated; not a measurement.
{"film": "RuAl", "face": "RuAl(100)", "precursor": "Ru(tmm)(CO)3", "co_reactants": ["Al(CH3)2Cl", "H2"], "abbreviations": {"tmm": "trimethylenemethane, C4H6"}, "about": "A calculated cycle of thermal atomic layer deposition (ALD), in growth on one face of the film itself, so it says nothing of nucleation on another material. Its values are calculated, and use a measurement only where they say so. The precursor and the process may never have been tried, and volatility wasn't calculated. * marks an adsorbed species, (g) a gas and (s) a solid. Formulas show which atoms are joined, and no multiple bonds.", "caveat": "In rev-vdW-DF2's tests of this slab with Cl, CO and an adatom, a finer k-mesh than the energies' moved an energy of adsorption by up to 0.02 eV (0.9%), a wider cell (where the site was the same) by 0.02 eV (0.9%), and more held layers by 0.02 eV (1.2%), where the percentages are of those energies' mean size.", "series": ["Thermal ALD on RuAl(100) with Al(CH3)2Cl and then H2, in which the metal's precursor changes", "Thermal ALD on RuAl(100) from Ru(tmm)(CO)3, in which the co-reactant changes", "Thermal ALD from Ru(tmm)(CO)3 and Al(CH3)2Cl and then H2, in which the film or its face changes"], "conditions": "Ru(tmm)(CO)3 at 10 Pa for 2 s, then Al(CH3)2Cl at 100 Pa for 10 s, then H2 at 100 Pa for 10 s, each followed by 5 s in vacuum. Single Al(CH3)2Cl units are in equilibrium with larger molecules, which are taken to land as such units with no barrier.", "method": {"slab": "The slab was cut from the crystal at rev-vdW-DF2's lattice (a = 2.993 Å), and is 8.8 Å thick, with its lowest 57% of atoms held and Al outermost. In rev-vdW-DF2 it had the lowest surface energy of 8 endings of 5 low-index faces that aren't polar, each in its smallest cell, at chemical potentials midway between those of the film's equilibria with its two neighbouring solids.", "dft": "Plane-wave PAW DFT in our DFT code. Each adsorbed fragment and each step was calculated alone on a slab about 11 to 14 Å wide. Learned potentials proposed poses and paths, and rev-vdW-DF2 gave the structures and the adsorbates' harmonic vibrations. r²SCAN+rVV10, optB88-vdW and RPBE are single points on those. optB88-vdW is close kin to rev-vdW-DF2, so their agreement shows little. RPBE has no dispersion, and can leave a molecule unbound on those structures, which acts as a false barrier to its landing, so its kinetics means little for bulky precursors.", "network": "The steps were listed by rule: the loss of each ligand, the scissions of small fragments, chosen transfers of H and of ligands, and the ways to volatile products. A step outside that list may be faster. A metal complex or silane that any of our cycles doses is taken only in the pose in which it lands, even where a step makes it on the face. Some have a form that is lower by 0.2 to about 2 eV, so such a step can be far too slow. A larger ligand breaks down only by the one or two routes that a rough search with the learned potential PET-MAD found easiest, and takes H in one order. That choice matters: for one Ru precursor, adding other cycles' carbon fragments cut the growth 7 to 600 times, and the precursor's own deposition thousands of times. The co-reactant by itself runs on all this cycle's steps, which depend on the precursor's ligands, so its own deposit, and whether growth counts as self-limited, can differ greatly between cycles on one face.", "rates": "Harmonic transition-state theory, on the adsorbates' own modes less a saddle's lowest, with those under 50 cm⁻¹ raised to that, and ideal gases with their full entropy. There's no tunnelling, and equivalent paths count once. Diffusion and a molecule's landing in its adsorbed state are assumed to have no barrier. An atom joins or leaves a solid, with no barrier, as a bare adatom. On a flat face a lone one usually lies well above the solid, so the last ligand may leave more easily at a real step or island. A metal atom can also do so with one of the face's O, as at a kink, and in a further run with one halogen. Either can give etching, which may or may not be real. Where DFT's layers of a compound film's own elements, or of Al or Zn, gather into islands, atoms also pass straight between those and the solids, which can speed etching as well as growth, though a step's values are a lone adatom's. Other atoms first have to leave theirs.", "simulation": "Our own mean-field rate equations, with 15 sites a nm² and nothing fitted to measurements, ran from the clean face for up to 100 cycles. Residues can go on building up for thousands, so even a growth that isn't marked as still changing may later fall, or stop. By-products never return, one with a metal, Si or B but no C or H leaves no faster than its vapour pressure in that functional allows (where it isn't also a reactant, and the calculated solids and 100 Pa of O2 can make it up; RPBE's is often many powers of ten above the others', and can give false etching), and the face keeps its structure. In a cycle, residues stay on top and block the face, and a solid that their chemical potentials favour is only noted. The precursor was also run by itself, on the steps that all its cycles on this face share, and once more with its metal's carbides, nitrides, oxides and phosphides free to grow and one atomic layer of the film within reach. Any carbon of its own can also become graphite, with no barrier, in a third such run, and in no other. In those three its own O, and its N except on a nitride, are crowded as its other fragments are. No other solid has a surface of its own, so the model can miss the growth of an oxide that ends a real window. The cycles ended sooner only where they repeated exactly, or were very slow to integrate. Any others are marked as still changing if their deposit varied by over 5% plus 0.005 atoms a nm² in the last 30, unless they swing. A swing's mean can depend on the time steps. The metal and each calculated compound of the film's two elements can grow, with no barrier to nucleation or to mixing, though a bare metal atom reaches a compound only through its pure solid, and one atomic layer of the earlier film can react in each cycle, or in the whole of a reactant's run by itself. Many windows rest on that depth. Bare foreign adatoms that are under 1e-20 a site name no solid, unless the face also holds islands of them, or bare carbon chains. A gas whose solids weren't calculated is assumed to have another halide's vapour pressure: RuCl3 takes RuI3's. In rev-vdW-DF2 at 300 °C, 37 pairs of one metal's like chlorides, bromides and iodides, of which at least one was under 100 Pa, differed by a mean 0.8 powers of ten (6% of the free energy of vaporisation), and Mo's and Rh's fluorides by up to 4.", "crowding": "A fragment's binding weakens as in DFT's layers of it, or of one with the same two or more atoms other than H, and steeply beyond the densest, which a small cell can make too sharp for a large ligand. Any other, and NH3, is raised by the layer's spreading pressure times its van der Waals footprint, and if it's volatile by at most its binding. Any attraction in DFT's layers is left out, unless single atoms gather into islands. A gas with a calculated vapour pressure counts as volatile above 1e-4 Pa, a sharp switch that can itself start or stop the growth. Only this cycle's own layers lend their curves, so another cycle on this face may crowd the same fragment differently. A molecule that may lie on top of the layer takes almost no room, so one that evaporates slowly can pile up past a layer. A metal complex's saddle is raised as its reactants are, and any other by the mean of its two sides. There are no hydrogen bonds between unlike species, so NH3 and H2O are hindered too much. In 5678 of our rev-vdW-DF2 calculations of a fragment or a saddle in a layer of another, made after this rule was chosen, the mean rise was 0.52 eV, and 0.80 eV by this rule, whose mean error was 0.50 eV (77% of the rises' mean size). 40% of those layers were of O, CO, Cl or F, and 75% on pure metals. A full layer can jam, since a step's products need their whole size in it, which can give a false lack of growth. Growth can be very sensitive to those sizes: making one residue 7% smaller cut one cycle's a hundredfold, and giving fragments that differ only in H their own sizes, in place of one, moved some onsets by over 200 K, in several functionals alike. The model also assumes that H crowds only H, that bare metal atoms crowd only each other, that a co-reactant's own O, N, halogen, Si, B, Al or Zn species crowd only each other (but for O beside a halide or oxide precursor), and that all the rest crowd each other. In DFT's layers those groups do crowd each other. The assumption stands in for a real layer's defects and for reactions on top of it, so the groups' amounts can add up to more than a real face holds. One further run has a single group. Where a layer was calculated in two cells, and its lone fragment binds more strongly in the wider one than in the narrower, that gain is left out, as is any smaller repulsion."}, "checks_against_measurements": ["This model missed our pass mark against published processes (70% of each outcome right, and temperatures within 50 K, better than guessing their median and 75% in order). So did an earlier version, whose cases guided its changes. It ran at its own doses, on flat faces, and is fitted to no case, but wasn't built blind to any. Growth counted, self-limited or not, at any temperature that the paper tried, unless one foreign solid stayed favoured. The figures are rev-vdW-DF2's. Its new cases are too few for a pass. Of 6 processes that grew the metal, it grew it in 3, but all of those are just old cases with one more dose. In 6 that grew an oxide or a nitride, it grew no metal, but nothing else either. For 7 precursors, its temperatures of decomposition were a mean 219 K from the published ones (42% of the absolute temperature; +162 K with its sign), or 120 K (23%; +40 K) if their carbon can become graphite, against 85 K for guessing their median. Many of the published ones are only upper bounds, and one is disputed. On the old cases, which are no test of the changes, it grew the metal in 19 of the 24 that did (RPBE in 4, and rev-vdW-DF2 in 2 if every adsorbate crowds every other), and wrongly in 3 of the 11 that didn't. It was off by 78 K (16%; +58 K) in 18 lowest reported temperatures of growth, against 47 K for guessing, and by 267 K (50%; +255 K) in 8 of decomposition, or 126 K (24%; +37 K) with graphite, against 86 K. Temperatures outside 50 to 650 °C count as those ends, and without graphite 9 of the 15 precursors didn't decompose below 650 °C. Most of the processes that grew the metal burn the ligands of Ru, Rh or Ir, and none confirms the model's growth from a chloride, or of a silicide or an aluminide.", "Against the tabulated enthalpies of 26 whole reactions of 12 precursors (halides, carbonyls and RuO₄), for each molecule of precursor, the mean absolute error was 1.57 eV (47% of the mean size) in rev-vdW-DF2, 1.59 (47%) in r²SCAN+rVV10, 1.94 (57%) in optB88-vdW and 1.76 (52%) in RPBE. Every one was too far uphill in every method, so the methods' spread doesn't show this error. VASP repeated three of them in all but RPBE, and was a further 0.05 to 0.36 eV uphill (2% to 13% of the error). In rev-vdW-DF2, 93 differences between them of over 0.3 eV (5.1 on average) were 15% off, and 95% had the right sign. So rev-vdW-DF2 missed our pass mark (0.5 eV and 15%). For 3 that burn two precursors' ligands, the mean absolute error was 5.53 eV (8.9% of the mean size) in rev-vdW-DF2, 4.46 (7.1%) in r²SCAN+rVV10, 5.67 (9.1%) in optB88-vdW and 4.88 (7.8%) in RPBE. So rev-vdW-DF2 missed our pass mark (the same).", "Against 15 barriers of small molecules on Ru, Rh, Ir and NiAl, derived from measurements (three are those of functionals that match molecular beams, one of them RPBE), the mean absolute error was 0.41 eV (46% of the mean size) in rev-vdW-DF2, 0.50 (55%) in r²SCAN+rVV10, 0.35 (39%) in optB88-vdW and 0.16 (18%) in RPBE. On average rev-vdW-DF2 put the 7 from the gas 0.56 eV (77%) too low, the 5 splittings on the surface 0.29 eV (31%) too low and the 3 recombinations 0.28 eV (22%) too high. In rev-vdW-DF2, 29 differences between them of over 0.2 eV (0.87 on average) were 58% off, and 86% had the right sign. So rev-vdW-DF2 missed our pass mark (0.2 eV and 25%, with differences under 50% off and 85% right in sign). RPBE met it. Trends between faces are barely tested. No measured case had a halogen, a precursor or a large ligand, or was on Mo or a silicide.", "Against 9 binding energies of H, O and small molecules on Ru, Rh and Ir, derived from measurements, the mean absolute error was 0.33 eV (29% of the mean size) in rev-vdW-DF2, 0.49 (43%) in r²SCAN+rVV10, 0.33 (29%) in optB88-vdW and 0.29 (25%) in RPBE. In rev-vdW-DF2, all of them were too strong. RPBE's error is mostly that of NH₃ and two alkanes, which it binds too weakly or not at all. In rev-vdW-DF2, 7 differences between them of over 0.2 eV (0.61 on average) were 25% off, and 100% had the right sign. So rev-vdW-DF2 missed our pass mark (0.2 eV and 25%, with differences under 50% off and 85% right in sign). Trends between faces are barely tested. No measured case had a halogen, a precursor or a large ligand, or was on Mo or a compound."], "this_network": {"fragments": 83, "steps": {"with a saddle": 115, "with no saddle on their lowest proposed path": 3, "with an estimated top": 1, "dropped, since a fragment of theirs falls apart by itself": 1}, "layers": 16}, "how_steps_are_given": "Each functional's list is the reaction energy and the barrier (electronic, in eV), and log10 of the rate constant per second at 200, 300 and 400 °C. All are for the bare face, and count from reactants that lie apart, so crowding changes them. A rate is the constant times each reactant's coverage, and a landing's is for one site at its dose's pressure. The bonds and the prefactor are rev-vdW-DF2's, and the prefactor goes with the electronic barrier at 300 °C. The lists of fastest steps rank only scissions, chosen transfers and desorption, and not additions or most other reverse steps, which may be faster.", "cycle": {"simulation": "rev-vdW-DF2's at 375 °C", "outcome": "unlimited growth, off the film's composition, with solid C favoured", "its last cycle's balance for each Ru atom, to two figures, without traces but with side reactions, which an endless supply of gas can make huge": "Ru(tmm)(CO)3(g) + 68 [Al(CH3)2Cl]2(g) + 110000 Al(CH3)2Cl(g) + 2.2 H2(g) → 0.059 Ru4Al13(s) + 0.75 RuAl2(s) + 0.014 RuAl6(s) + 53000 Al(CH3)3(g) + 7.3 AlH(CH3)2(g) + 53000 Al(CH3)Cl2(g) + 0.85 AlCl3(g) + 21 AlCl(g) + 0.17 CH3CCH(g) + 0.11 C2H4(g) + 2 C2H2(g) + 3 CO(g) + 55 CH3(g)", "route": "One closed route along that cycle's net flows, for one unit of RuAl2. Others run beside it, so its net reaction needn't be the balance.", "net": {"reaction": "Ru(tmm)(CO)3(g) + 20/3 [Al(CH3)2Cl]2(g) + 4/3 H2(g) → RuAl2(s) + 14/3 AlH(CH3)2(g) + 20/3 Al(CH3)Cl2(g) + 2 C2H2(g) + 3 CO(g) + 32/3 CH3(g)", "electronic energy, and free energy at 200, 300 and 400 °C with each gas at 1 bar, in eV": {"rev-vdW-DF2": [35.93, 20.12, 17.26, 14.43], "r²SCAN+rVV10": [35.64, 19.83, 16.97, 14.13], "optB88-vdW": [35.9, 20.09, 17.23, 14.39], "RPBE": [31.55, 15.74, 12.88, 10.05]}, "agreement": "The functionals agree on the sign at 300 °C, where they differ by up to 4.38 eV, or 27% of its mean size.", "by_other_methods": {"about": "Enthalpy at 298 K, partly from measurement. The gases and the solid's free atoms are in each method, in Gaussians, with rev-vdW-DF2's vibrations. The atoms condense by their elements' measured enthalpies of sublimation (CRC Handbook, 2000), and a compound forms from its elements in rev-vdW-DF2. It has no spin–orbit coupling, whose lowering of a heavy atom would put deposition further downhill. No rate or simulation uses it. Against the tabulated enthalpies of 12 reductions of gaseous halides and oxides by H₂, the mean absolute error was 0.46 eV (20% of the mean size) in ωB97M-V, 0.55 (23%) in ωB97M(2) and 0.35 (15%) in CCSD(T). So ωB97M-V missed our pass mark (0.5 eV and 15%). On the 26 reactions by which the slabs' methods were checked, the mean absolute error was 0.72 eV (21% of the mean size) in ωB97M-V, 0.85 (25%) in ωB97M(2) and 0.32 (9.4%) in CCSD(T). On the 3 that burn ligands, the mean absolute error was 1.68 eV (2.7% of the mean size) in ωB97M-V, 1.68 (2.7%) in ωB97M(2) and 0.32 (2.1%) in CCSD(T) (on the 1 that gave a value). No scored case had Rh or Ir.", "enthalpy_at_25_°C_eV": {"CCSD(T)": 33.36, "ωB97M-V": 33.9, "ωB97M(2)": 34.51}}}, "doses": [{"dose": "Ru(tmm)(CO)3", "sum": "2/5 Ru4Al13(s) + Ru(tmm)(CO)3(g) → 13/5 RuAl2(s) + tmm* + 3 CO(g)", "steps": [{"step": "Ru(tmm)(CO)3(g) → Ru(tmm)(CO)3*", "rev-vdW-DF2": [-1.53, 0.0, 3.7, 3.7, 3.6], "r²SCAN+rVV10": [-1.53, 0.0, 3.7, 3.7, 3.6], "optB88-vdW": [-1.71, 0.0, 3.7, 3.7, 3.6], "RPBE": [-0.26, 0.0, 1.3, 0.9, 0.7]}, {"step": "Ru(tmm)(CO)3* → Ru(CO)3* + tmm*", "note": "Its top is the highest of several saddles.", "rev-vdW-DF2": [-2.79, 0.27, 10.2, 10.7, 11.0], "r²SCAN+rVV10": [-2.73, 0.34, 9.4, 10.0, 10.5], "optB88-vdW": [-2.75, 0.27, 10.1, 10.6, 11.0], "RPBE": [-2.91, 0.3, 9.8, 10.4, 10.8], "bonds_at_the_saddle": "Ru–C 2.21 Å", "log10_prefactor": 13.0}, {"step": "Ru(CO)3* → Ru(CO)2* + CO*", "rev-vdW-DF2": [0.96, 1.55, -3.7, -0.9, 1.1], "r²SCAN+rVV10": [1.18, 1.76, -6.0, -2.8, -0.6], "optB88-vdW": [0.87, 1.52, -3.4, -0.7, 1.2], "RPBE": [0.83, 1.77, -6.1, -2.9, -0.6], "bonds_at_the_saddle": "Ru–C 3.48 Å", "log10_prefactor": 12.7}, {"step": "Ru(CO)2* + tmm* → Ru(tmm)(CO)2*", "rev-vdW-DF2": [0.29, 0.62, 6.4, 7.5, 8.3], "r²SCAN+rVV10": [0.16, 0.49, 7.7, 8.6, 9.2], "optB88-vdW": [0.34, 0.66, 6.0, 7.2, 8.0], "RPBE": [0.54, 0.81, 4.3, 5.8, 6.8], "bonds_at_the_saddle": "Ru–C 2.85 Å", "log10_prefactor": 13.0}, {"step": "Ru(tmm)(CO)2* → Ru(tmm)(CO)* + CO*", "rev-vdW-DF2": [1.07, 1.44, -3.1, -0.4, 1.4], "r²SCAN+rVV10": [1.0, 1.43, -2.9, -0.3, 1.5], "optB88-vdW": [1.14, 1.34, -2.1, 0.4, 2.1], "RPBE": [0.96, 1.56, -4.4, -1.5, 0.5], "bonds_at_the_saddle": "Ru–C 2.77 Å", "log10_prefactor": 12.2}, {"step": "Ru(tmm)(CO)* → Ru(tmm)* + CO*", "rev-vdW-DF2": [1.4, 1.48, -3.1, -0.4, 1.6], "r²SCAN+rVV10": [1.55, 1.55, -3.9, -1.0, 1.1], "optB88-vdW": [1.32, 1.47, -3.0, -0.3, 1.7], "RPBE": [1.22, 1.6, -4.4, -1.4, 0.7], "bonds_at_the_saddle": "Ru–C 2.44 Å", "log10_prefactor": 12.7}, {"step": "Ru(tmm)* → Ru(CH2C(CH)CH2)* + H*", "rev-vdW-DF2": [0.76, 1.69, -4.0, -1.1, 0.9], "r²SCAN+rVV10": [1.13, 1.81, -5.2, -2.1, 0.1], "optB88-vdW": [0.59, 1.74, -4.5, -1.5, 0.6], "RPBE": [0.82, 1.77, -4.8, -1.8, 0.3], "bonds_at_the_saddle": "C–H 1.40 Å", "log10_prefactor": 13.8}, {"step": "Ru(CH2C(CH)CH2)* → Ru* + CH2C(CH)CH2*", "rev-vdW-DF2": [0.09, 0.81, 4.1, 5.6, 6.6], "r²SCAN+rVV10": [0.25, 0.94, 2.7, 4.5, 5.7], "optB88-vdW": [0.0, 0.74, 4.8, 6.2, 7.2], "RPBE": [-0.03, 0.73, 4.9, 6.3, 7.2], "bonds_at_the_saddle": "Ru–C 2.73 Å", "log10_prefactor": 12.7}, {"step": "CH2C(CH)CH2* + H* → tmm*", "rev-vdW-DF2": [-0.74, 0.81, 4.1, 5.6, 6.7], "r²SCAN+rVV10": [-0.96, 0.63, 6.1, 7.3, 8.1], "optB88-vdW": [-0.68, 0.96, 2.6, 4.3, 5.6], "RPBE": [-0.78, 0.9, 3.2, 4.9, 6.0], "bonds_at_the_saddle": "C–H 1.42 Å", "log10_prefactor": 12.8}, {"step": "CO* → CO(g)", "times": "3", "rev-vdW-DF2": [0.86, 0.86, 6.8, 8.2, 9.2], "r²SCAN+rVV10": [0.86, 0.86, 6.7, 8.2, 9.1], "optB88-vdW": [0.88, 0.88, 6.6, 8.0, 9.0], "RPBE": [0.59, 0.59, 9.6, 10.5, 11.1], "log10_prefactor": 15.7}, {"step": "Ru* → Ru(s)", "reaction_energy_eV": {"rev-vdW-DF2": -1.54, "r²SCAN+rVV10": -1.83, "optB88-vdW": -1.37, "RPBE": -1.11}}, {"step": "1/5 Ru4Al13(s) → 4/5 RuAl2(s) + Al*", "times": "13/4", "reaction_energy_eV": {"rev-vdW-DF2": 0.85, "r²SCAN+rVV10": 1.13, "optB88-vdW": 0.81, "RPBE": 0.8}}, {"step": "4/13 Ru(s) + Al* → 1/13 Ru4Al13(s)", "times": "13/4", "reaction_energy_eV": {"rev-vdW-DF2": -1.43, "r²SCAN+rVV10": -1.78, "optB88-vdW": -1.38, "RPBE": -1.39}}]}, {"dose": "Al(CH3)2Cl", "sum": "8/5 RuAl2(s) + 20/3 [Al(CH3)2Cl]2(g) + tmm* → 2/5 Ru4Al13(s) + 14/3 AlH(CH3)2(g) + 20/3 Al(CH3)Cl2(g) + 4/3 CHCC* + 32/3 CH3(g)", "steps": [{"step": "[Al(CH3)2Cl]2(g) → 2 Al(CH3)2Cl*", "times": "20/3", "rev-vdW-DF2": [-2.27, 0.0, 4.4, 2.6, 1.0], "r²SCAN+rVV10": [-2.47, 0.0, 4.7, 3.8, 2.2], "optB88-vdW": [-2.25, 0.0, 4.5, 3.0, 1.4], "RPBE": [-0.83, 0.0, 1.1, -0.5, -2.0]}, {"step": "tmm* → CH2C(CH)CH2* + H*", "rev-vdW-DF2": [0.74, 1.56, -2.1, 0.5, 2.4], "r²SCAN+rVV10": [0.96, 1.58, -2.4, 0.3, 2.2], "optB88-vdW": [0.68, 1.64, -3.0, -0.2, 1.8], "RPBE": [0.78, 1.68, -3.4, -0.6, 1.4], "bonds_at_the_saddle": "C–H 1.42 Å", "log10_prefactor": 14.2}, {"step": "Al(CH3)2Cl* → Al(CH3)2* + Cl*", "times": "20/3", "rev-vdW-DF2": [0.54, 0.54, 7.4, 8.4, 9.1], "r²SCAN+rVV10": [0.68, 0.68, 6.0, 7.2, 8.1], "optB88-vdW": [0.52, 0.52, 7.7, 8.7, 9.3], "RPBE": [0.38, 0.46, 8.2, 9.1, 9.7], "bonds_at_the_saddle": "Al–Cl 3.73 Å", "log10_prefactor": 13.2}, {"step": "Al(CH3)2Cl* → Al(CH3)Cl* + CH3*", "times": "20/3", "rev-vdW-DF2": [0.43, 0.88, 3.9, 5.6, 6.7], "r²SCAN+rVV10": [0.64, 1.2, 0.5, 2.7, 4.3], "optB88-vdW": [0.36, 0.81, 4.7, 6.2, 7.2], "RPBE": [0.23, 0.79, 4.9, 6.4, 7.4], "bonds_at_the_saddle": "Al–C 3.41 Å", "log10_prefactor": 13.3}, {"step": "CH2C(CH)CH2* → CH2C(C)CH2* + H*", "rev-vdW-DF2": [0.48, 1.3, 0.2, 2.5, 4.0], "r²SCAN+rVV10": [0.59, 1.29, 0.3, 2.5, 4.1], "optB88-vdW": [0.44, 1.35, -0.3, 2.0, 3.6], "RPBE": [0.51, 1.43, -1.2, 1.3, 3.0], "bonds_at_the_saddle": "C–H 2.03 Å", "log10_prefactor": 13.9}, {"step": "CH2C(C)CH2* → CH2C(C)CH* + H*", "rev-vdW-DF2": [1.47, 1.87, -5.0, -1.8, 0.4], "r²SCAN+rVV10": [1.7, 1.94, -5.7, -2.4, -0.1], "optB88-vdW": [1.45, 1.94, -5.7, -2.4, -0.1], "RPBE": [1.54, 1.98, -6.2, -2.8, -0.4], "bonds_at_the_saddle": "C–H 1.60 Å", "log10_prefactor": 14.7}, {"step": "CH2C(C)CH* → CH2CC* + CH*", "rev-vdW-DF2": [0.21, 1.28, 1.2, 3.5, 5.1], "r²SCAN+rVV10": [0.22, 1.2, 2.0, 4.1, 5.7], "optB88-vdW": [0.18, 1.32, 0.7, 3.1, 4.7], "RPBE": [0.1, 1.27, 1.3, 3.5, 5.1], "bonds_at_the_saddle": "C–C 2.18 Å", "log10_prefactor": 14.7}, {"step": "Al(CH3)2* → Al(CH3)* + CH3*", "times": "2", "rev-vdW-DF2": [0.34, 0.6, 6.4, 7.4, 8.2], "r²SCAN+rVV10": [0.66, 0.93, 2.8, 4.5, 5.7], "optB88-vdW": [0.33, 0.55, 6.9, 7.9, 8.6], "RPBE": [0.27, 0.68, 5.5, 6.7, 7.6], "bonds_at_the_saddle": "Al–C 3.56 Å", "log10_prefactor": 12.7}, {"step": "Al(CH3)Cl* + Cl* → Al(CH3)Cl2*", "times": "20/3", "rev-vdW-DF2": [-0.48, 0.04, 11.6, 11.7, 11.8], "r²SCAN+rVV10": [-0.62, 0.04, 11.6, 11.7, 11.8], "optB88-vdW": [-0.45, 0.04, 11.6, 11.7, 11.8], "RPBE": [-0.32, 0.13, 10.7, 11.0, 11.1], "bonds_at_the_saddle": "Al–Cl 3.89 Å", "log10_prefactor": 12.1}, {"step": "Al(CH3)Cl2* → Al(CH3)Cl2(g)", "times": "20/3", "rev-vdW-DF2": [2.19, 2.19, -4.9, -1.0, 1.8], "r²SCAN+rVV10": [2.31, 2.31, -6.1, -2.0, 0.9], "optB88-vdW": [2.25, 2.25, -5.4, -1.4, 1.4], "RPBE": [1.35, 1.35, 4.1, 6.5, 8.1], "log10_prefactor": 18.3}, {"step": "CH2CC* → CHCC* + H*", "rev-vdW-DF2": [0.4, 1.36, 0.9, 3.2, 4.8], "r²SCAN+rVV10": [0.53, 1.24, 2.2, 4.2, 5.7], "optB88-vdW": [0.26, 1.41, 0.3, 2.7, 4.4], "RPBE": [0.27, 1.41, 0.4, 2.8, 4.4], "bonds_at_the_saddle": "C–H 1.52 Å", "log10_prefactor": 15.1}, {"step": "Al(CH3)* → Al* + CH3*", "times": "2", "rev-vdW-DF2": [-0.21, 0.18, 10.7, 11.0, 11.3], "r²SCAN+rVV10": [-0.04, 0.4, 8.4, 9.1, 9.6], "optB88-vdW": [-0.28, 0.11, 11.5, 11.7, 11.8], "RPBE": [-0.32, 0.21, 10.4, 10.8, 11.1], "bonds_at_the_saddle": "Al–C 2.97 Å", "log10_prefactor": 12.7}, {"step": "CH3* → CH3(g)", "times": "32/3", "rev-vdW-DF2": [2.35, 2.35, -8.4, -4.3, -1.4], "r²SCAN+rVV10": [2.12, 2.12, -5.9, -2.2, 0.3], "optB88-vdW": [2.38, 2.38, -8.7, -4.5, -1.6], "RPBE": [2.03, 2.03, -5.0, -1.5, 1.0], "log10_prefactor": 16.4}, {"step": "CH* → C* + H*", "times": "1/3", "rev-vdW-DF2": [0.53, 1.45, -1.7, 0.8, 2.7], "r²SCAN+rVV10": [0.76, 1.45, -1.7, 0.9, 2.7], "optB88-vdW": [0.42, 1.48, -2.0, 0.6, 2.5], "RPBE": [0.43, 1.62, -3.5, -0.6, 1.4], "bonds_at_the_saddle": "C–H 1.67 Å", "log10_prefactor": 13.6}, {"step": "CH* + C* → CHC*", "times": "1/3", "rev-vdW-DF2": [-0.9, 0.83, 3.8, 5.3, 6.4], "r²SCAN+rVV10": [-0.99, 0.82, 3.8, 5.4, 6.5], "optB88-vdW": [-0.88, 0.86, 3.4, 5.1, 6.2], "RPBE": [-0.83, 0.97, 2.3, 4.1, 5.4], "bonds_at_the_saddle": "C–C 2.32 Å", "log10_prefactor": 12.6}, {"step": "CHC* → C2* + H*", "times": "1/3", "rev-vdW-DF2": [0.29, 0.69, 6.6, 7.7, 8.4], "r²SCAN+rVV10": [0.27, 0.68, 6.6, 7.7, 8.5], "optB88-vdW": [0.2, 0.64, 7.1, 8.1, 8.8], "RPBE": [0.33, 0.81, 5.3, 6.6, 7.5], "bonds_at_the_saddle": "C–H 1.88 Å", "log10_prefactor": 13.7}, {"step": "Al(CH3)2* + H* → AlH(CH3)2*", "times": "14/3", "rev-vdW-DF2": [-0.85, 0.23, 10.9, 11.3, 11.6], "r²SCAN+rVV10": [-1.06, 0.22, 11.0, 11.4, 11.6], "optB88-vdW": [-0.81, 0.24, 10.8, 11.2, 11.5], "RPBE": [-0.76, 0.24, 10.8, 11.2, 11.5], "bonds_at_the_saddle": "Al–H 3.69 Å", "log10_prefactor": 13.3}, {"step": "AlH(CH3)2* → AlH(CH3)2(g)", "times": "14/3", "rev-vdW-DF2": [1.99, 1.99, -1.8, 1.7, 4.1], "r²SCAN+rVV10": [2.23, 2.23, -4.4, -0.4, 2.3], "optB88-vdW": [1.97, 1.97, -1.6, 1.9, 4.3], "RPBE": [1.28, 1.28, 5.8, 8.0, 9.5], "log10_prefactor": 19.2}, {"step": "C2* + CH* → CHCC*", "times": "1/3", "rev-vdW-DF2": [-0.93, 0.99, 1.7, 3.5, 4.8], "r²SCAN+rVV10": [-0.76, 1.1, 0.5, 2.5, 4.0], "optB88-vdW": [-1.01, 1.04, 1.1, 3.1, 4.4], "RPBE": [-1.07, 1.11, 0.4, 2.4, 3.9], "bonds_at_the_saddle": "C–C 2.02 Å", "log10_prefactor": 12.2}, {"step": "4/5 RuAl2(s) + Al* → 1/5 Ru4Al13(s)", "times": "2", "reaction_energy_eV": {"rev-vdW-DF2": -0.85, "r²SCAN+rVV10": -1.13, "optB88-vdW": -0.81, "RPBE": -0.8}}]}, {"dose": "H2", "sum": "4/3 CHCC* + 4/3 H2(g) → 2 C2H2(g)", "steps": [{"step": "CHCC* → C2* + CH*", "times": "4/3", "rev-vdW-DF2": [0.93, 1.91, -6.5, -3.1, -0.6], "r²SCAN+rVV10": [0.76, 1.86, -5.9, -2.6, -0.2], "optB88-vdW": [1.01, 2.05, -8.0, -4.3, -1.7], "RPBE": [1.07, 2.18, -9.3, -5.4, -2.6], "bonds_at_the_saddle": "C–C 2.02 Å", "log10_prefactor": 13.8}, {"step": "H2(g) → H2*", "times": "4/3", "rev-vdW-DF2": [-0.05, 0.0, 5.8, 5.7, 5.7], "r²SCAN+rVV10": [-0.04, 0.0, 5.8, 5.7, 5.7], "optB88-vdW": [-0.06, 0.0, 5.8, 5.7, 5.7], "RPBE": [0.01, 0.01, 5.8, 5.7, 5.7]}, {"step": "H2* → 2 H*", "times": "4/3", "rev-vdW-DF2": [-0.34, 0.86, 1.5, 2.9, 3.9], "r²SCAN+rVV10": [-0.15, 0.84, 1.6, 3.0, 4.0], "optB88-vdW": [-0.44, 0.91, 0.9, 2.4, 3.4], "RPBE": [-0.33, 0.98, 0.2, 1.8, 3.0], "bonds_at_the_saddle": "H–H 1.11 Å", "log10_prefactor": 10.4}, {"step": "CH* → C* + H*", "times": "2/3", "values": "as above"}, {"step": "C2* + H* → CHC*", "times": "4/3", "rev-vdW-DF2": [-0.29, 0.4, 8.3, 9.1, 9.6], "r²SCAN+rVV10": [-0.27, 0.42, 8.1, 8.9, 9.4], "optB88-vdW": [-0.2, 0.44, 7.9, 8.7, 9.3], "RPBE": [-0.33, 0.47, 7.5, 8.4, 9.0], "bonds_at_the_saddle": "C–H 1.88 Å", "log10_prefactor": 12.5}, {"step": "CH* + C* → CHC*", "times": "2/3", "values": "as above"}, {"step": "CHC* + H* → C2H2*", "times": "2", "rev-vdW-DF2": [-0.5, 0.52, 7.7, 8.7, 9.4], "r²SCAN+rVV10": [-0.53, 0.35, 9.5, 10.1, 10.6], "optB88-vdW": [-0.55, 0.61, 6.7, 7.8, 8.6], "RPBE": [-0.64, 0.63, 6.5, 7.7, 8.5], "bonds_at_the_saddle": "C–H 1.79 Å", "log10_prefactor": 13.2}, {"step": "C2H2* → C2H2(g)", "times": "2", "rev-vdW-DF2": [1.75, 1.75, -1.6, 1.5, 3.7], "r²SCAN+rVV10": [1.64, 1.64, -0.4, 2.5, 4.6], "optB88-vdW": [1.84, 1.84, -2.5, 0.8, 3.1], "RPBE": [1.39, 1.39, 2.2, 4.7, 6.4], "log10_prefactor": 17.0}]}]}, "competing_reactions": {"fastest_steps_of_each_reactant_and_ligand": {"Ru(tmm)(CO)3*": [{"step": "Ru(tmm)(CO)3* → Ru(CO)3* + tmm*", "values": "as above"}, {"step": "Ru(tmm)(CO)3* → Ru(tmm)(CO)2* + CO*", "note": "Its top is the highest of several saddles.", "rev-vdW-DF2": [-1.54, 0.36, 8.5, 9.1, 9.5], "r²SCAN+rVV10": [-1.4, 0.45, 7.6, 8.4, 8.9], "optB88-vdW": [-1.54, 0.46, 7.5, 8.2, 8.8], "RPBE": [-1.54, 0.76, 4.3, 5.6, 6.6], "bonds_at_the_saddle": "Ru–C 2.58 Å", "log10_prefactor": 12.3}, {"step": "Ru(tmm)(CO)3* → Ru(tmm)(CO)3(g)", "rev-vdW-DF2": [1.53, 1.53, 1.8, 4.6, 6.5], "r²SCAN+rVV10": [1.53, 1.53, 1.8, 4.6, 6.5], "optB88-vdW": [1.71, 1.71, 0.0, 3.1, 5.2], "RPBE": [0.26, 0.26, 13.0, 13.1, 13.1], "log10_prefactor": 18.1}], "Al(CH3)2Cl*": [{"step": "Al(CH3)2Cl* → Al(CH3)2* + Cl*", "values": "as above"}, {"step": "Al(CH3)2Cl* → Al(CH3)Cl* + CH3*", "values": "as above"}, {"step": "Al(CH3)2Cl* → Al(CH3)2Cl(g)", "rev-vdW-DF2": [1.77, 1.77, 0.4, 3.6, 5.7], "r²SCAN+rVV10": [1.95, 1.95, -1.5, 2.0, 4.4], "optB88-vdW": [1.79, 1.79, 0.3, 3.4, 5.6], "RPBE": [0.88, 0.88, 9.9, 11.4, 12.4], "log10_prefactor": 19.2}], "H2*": [{"step": "H2* → H2(g)", "rev-vdW-DF2": [0.05, 0.05, 11.7, 11.7, 11.6], "r²SCAN+rVV10": [0.04, 0.04, 11.8, 11.7, 11.6], "optB88-vdW": [0.06, 0.06, 11.6, 11.6, 11.5], "RPBE": [-0.01, 0.0, 12.3, 12.1, 12.0], "log10_prefactor": 12.1}, {"step": "H2* → 2 H*", "values": "as above"}], "tmm*": [{"step": "tmm* → CH2C(CH)CH2* + H*", "values": "as above"}], "CO*": [{"step": "CO* → CO(g)", "values": "as above"}, {"step": "CO* → C* + O*", "rev-vdW-DF2": [-0.47, 0.68, 4.5, 5.7, 6.5], "r²SCAN+rVV10": [-0.29, 0.87, 2.5, 4.0, 5.1], "optB88-vdW": [-0.59, 0.61, 5.3, 6.3, 7.0], "RPBE": [-0.27, 1.0, 1.1, 2.9, 4.1], "bonds_at_the_saddle": "C–O 2.13 Å", "log10_prefactor": 11.7}], "CH3*": [{"step": "CH3* → CH2* + H*", "rev-vdW-DF2": [0.78, 1.94, -7.1, -3.8, -1.4], "r²SCAN+rVV10": [1.02, 2.0, -7.7, -4.3, -1.8], "optB88-vdW": [0.7, 2.04, -8.2, -4.7, -2.2], "RPBE": [0.83, 2.09, -8.7, -5.1, -2.5], "bonds_at_the_saddle": "C–H 1.45 Å", "log10_prefactor": 13.3}, {"step": "CH3* → CH3(g)", "values": "as above"}]}, "the_precursor_alone": {"about": "One dose and purge of the precursor on the clean face at 400 °C, in rev-vdW-DF2's simulation.", "gases_given_off_less_taken_up_per_nm2": {"CO(g)": 3.6, "Ru(tmm)(CO)3(g)": -2.0, "H2(g)": 0.6, "C2H2(g)": 0.041, "CH3C(CH2)CH3(g)": 0.018, "CH3CCH(g)": 0.0053}, "left_on_each_nm2": {"tmm*": 1.2, "Ru(CO)2*": 1.1, "CH2C(C)CH2*": 0.47, "CH2C(CH)CH2*": 0.18}, "one_of_its_routes": "Ru(tmm)(CO)3(g) → Ru(CO)2* + tmm* + CO(g)", "steps": [{"step": "Ru(tmm)(CO)3(g) → Ru(tmm)(CO)3*", "values": "as above"}, {"step": "Ru(tmm)(CO)3* → Ru(CO)3* + tmm*", "values": "as above"}, {"step": "Ru(CO)3* → Ru(CO)2* + CO*", "values": "as above"}, {"step": "CO* → CO(g)", "values": "as above"}]}, "by_thermodynamics": {"about": "Each reactant's most favourable overall reaction by itself or with the film, whatever its rate, among the calculated solids and this network's gases, by rev-vdW-DF2's free energy at 300 °C.", "Ru(tmm)(CO)3": {"reaction": "2 RuAl(s) + Ru(tmm)(CO)3(g) → Al2O3(s) + 3 Ru(s) + 11/2 C(s) + 3/2 CH4(g)", "electronic energy, and free energy at 200, 300 and 400 °C with each gas at 1 bar, in eV": {"rev-vdW-DF2": [-11.11, -10.55, -10.43, -10.3], "r²SCAN+rVV10": [-11.76, -11.2, -11.08, -10.95], "optB88-vdW": [-11.56, -11.0, -10.88, -10.75], "RPBE": [-7.97, -7.41, -7.29, -7.16]}, "agreement": "The functionals agree on the sign at 300 °C, where they differ by up to 3.79 eV, or 38% of its mean size."}, "Al(CH3)2Cl": {"reaction": "4/3 RuAl(s) + Al(CH3)2Cl(g) → 2/3 Ru2Al3(s) + 1/3 AlCl3(s) + 1/2 C(s) + 3/2 CH4(g)", "electronic energy, and free energy at 200, 300 and 400 °C with each gas at 1 bar, in eV": {"rev-vdW-DF2": [-1.63, -1.45, -1.41, -1.38], "r²SCAN+rVV10": [-1.81, -1.62, -1.59, -1.55], "optB88-vdW": [-1.58, -1.39, -1.36, -1.32], "RPBE": [-1.16, -0.98, -0.95, -0.91]}, "agreement": "The functionals agree on the sign at 300 °C, where they differ by up to 0.64 eV, or 48% of its mean size."}, "H2": "none"}, "decomposition_in_the_gas": {"method": "Single points in Gaussian bases in our DFT code, on PBE0-D3(BJ) structures, for the single steps that a search with the learned potential OrbMol-v2 found likeliest. Saddles have transition-state theory's rates, and bonds that break without one a ceiling, from rejoining at every collision. The rates are for 10 Pa of the vapour in 100 Pa of N2, and are forward ones alone, so less is lost where the products rejoin. Surfaces, chains and routes of several steps aren't counted, and can be far faster. Against 5 measured rates of silanes' and aluminium alkyls' eliminations at high pressure, the rates were off by a mean factor of 18.1 in ωB97M-V, 19.8 in PBE0-D3(BJ) and 86.0 in r²SCAN-D4. As free-energy barriers, in ωB97M-V, 8 differences between them of over 0.2 eV (0.68 on average) were 29% off, and 100% had the right sign. So ωB97M-V missed our pass mark (tenfold, with differences under 50% off and 85% right in sign). No transition metal's rate was checked, nor the slowing at low pressure. These rates aren't in the simulation.", "Ru(tmm)(CO)3": {"fastest_at_400_°C": "Ru(tmm)(CO)3 → Ru(tmm)(CO)2 + CO", "log10 of a ceiling on the calculated channels' forward rate per second at 200, 300 and 400 °C": {"ωB97M-V": [-0.9, 2.5, 4.6], "PBE0-D3(BJ)": [-3.2, 0.6, 3.2], "r²SCAN-D4": [-3.7, 0.2, 2.9], "ωB97M(2)": [-2.6, 1.1, 3.6], "CCSD(T)": [-1.5, 2.0, 4.3]}}, "Al(CH3)2Cl": {"fastest_at_400_°C": "Al(CH3)2Cl → Al(CH3)Cl + CH3", "doubts": ["Some of these results are doubtful; see the notes after them."], "log10 of a ceiling on the calculated channels' forward rate per second at 200, 300 and 400 °C": {"ωB97M-V": [-21.8, -14.8, -9.9], "PBE0-D3(BJ)": [-19.4, -12.7, -8.2], "r²SCAN-D4": [-18.0, -11.5, -7.2], "ωB97M(2)": [-21.3, -14.4, -9.6], "CCSD(T)": [-20.6, -13.8, -9.1]}, "notes_on_the_results": {"doubts": ["The splitting of Al2(CH3)4Cl2 isn't counted as decomposition. In ωB97M-V, 0.942% of the formula units in 10 Pa are single Al(CH3)2Cl at 100 °C, and 100% at 400 °C. The total lacks their reactions with each other, and the oligomers' own channels."]}}, "H2": {"fastest_at_400_°C": "H2 → 2 H", "log10 of a ceiling on the calculated channels' forward rate per second at 200, 300 and 400 °C": {"ωB97M-V": [-39.8, -31.6, -25.8], "PBE0-D3(BJ)": [-38.0, -30.1, -24.5], "r²SCAN-D4": [-39.4, -31.3, -25.6], "ωB97M(2)": [-39.8, -31.6, -25.8], "CCSD(T)": [-40.2, -31.9, -26.1]}}}}, "simulated_growth": {"about": "Simulated every 25 °C. Growth is the metal's atoms a nm² in the last cycle, and counts from 0.15. It's unlimited, as in chemical vapour deposition, if it's over 30 or if a dose of the precursor by itself still deposits over a quarter as much after 200 to 1,900 s of it, on the shared steps, which lack any traps or routes that this cycle's add. That deposit may then still be changing, by tenfold or more. What one reactant deposits otherwise is named at about that share, and etching is a net loss of the metal. Such rates assume an endless supply of gas. Self-limited growth needn't be saturated, since the cycle may clear the residues that stop a reactant by itself. A window is where growth is self-limited, the metal's share of the deposit is within 9 at.% of the film's, the precursor doesn't go on depositing with its residues, and no foreign solid is named. One is named only if it's favoured at the end of every dose (in unlimited growth, of the precursor's), among the elements and the incomplete set of compounds, nearly all binary, that were calculated. The face also has to hold over one atom a nm² of each of its foreign elements, even if only in whole ligands, so a solid may be favoured within a window too. Of several, the one that gains most for each of its atoms is named, though another may be more stable. All four functionals put every checked deposition from a halide, a carbonyl or RuO4 too far uphill, by about half of its enthalpy's mean size, so a lack of growth, or etching, may be false even where they agree.", "doubt": "Any metal from the precursor by itself grows at this compound face's rates, though it would soon cover the face, so such growth may be false. The precursor's carbon has no sink in the model's main runs, so any that stays shuts the face, and limits the growth by assumption. A lack of deposition by the precursor alone, or a window's upper end, is therefore no sign that it's stable. In the other limit, if its carbon can also become graphite with no barrier, which may be too easy, the precursor alone first goes on depositing at 400 °C in rev-vdW-DF2. Only bare C atoms and chains become graphite, so any other fragments can jam the face, and delay that by over 100 K.", "rev-vdW-DF2": {"outcomes": {"50 to 350 °C": "no growth of RuAl, with solid C favoured", "375 to 500 °C": "unlimited growth, off the film's composition, with solid C favoured", "525 to 550 °C": "unlimited growth, off the film's composition, with solid C favoured; the co-reactant by itself, from the clean face, goes on depositing its own metal", "575 to 650 °C": "unlimited growth, off the film's composition, with solid C favoured"}, "°C": [100, 150, 200, 250, 300, 350, 400], "Ru in a cycle": [0, 0, 0, 0, 0.014, 0.096, 0.78], "Al in a cycle": [0, 0, 0.006, 0, 0.031, 0.22, 1.9], "Ru from the precursor alone, with no sink for its carbon": [0, 0, 0, 0, 0.0059, 0.022, 0.25], "Ru from the precursor alone, if its residues can form solids, and its carbon graphite, with no barrier": [0, 0, 0, 0, 0.0059, 0.023, 0.21], "still_changing_in_the_last_cycle": "200 °C", "C left in broken ligands by its first dose": [0, 0.0054, 0.028, 0.059, 0.18, 0.76, 2.7], "at_350_°C_where_the_cycles_give_no_growth": {"left_on_each_nm2": {"Ru(CO)2*": 3.2, "Cl*": 2.3, "Al*": 0.64, "CHCC*": 0.32}, "most_limiting_step": "Ru(tmm)(CO)2* → Ru(tmm)(CO)* + CO*, in the dose and purge of Ru(tmm)(CO)3. Its barrier on the bare face is 1.44 eV. Made ten times faster both ways, it raises the growth a few cycles later from 0.095 to 0.32, the most of 39 tried that pile up no residue. Over the last 20 of 200 more cycles the mean growth is 0.21 with that haste, and 0.093 without."}}, "r²SCAN+rVV10": {"outcomes": {"50 to 250 °C": "no growth of RuAl, with solid C favoured", "275 °C": "no growth of RuAl, with solid C favoured; the co-reactant by itself, from the clean face, goes on depositing its own metal", "300 to 325 °C": "the cycles deposit an excess of the co-reactant's metal, with solid C favoured; the co-reactant by itself, from the clean face, goes on depositing its own metal", "350 °C": "growth, off the film's composition, with solid C favoured; the co-reactant by itself, from the clean face, goes on depositing its own metal", "375 to 425 °C": "the cycles deposit an excess of the co-reactant's metal, off the film's composition, with solid C favoured; the co-reactant by itself, from the clean face, goes on depositing its own metal", "450 °C": "unlimited growth, off the film's composition, with solid C favoured; the co-reactant by itself, from the clean face, goes on depositing its own metal", "475 °C": "unlimited growth, off the film's composition, with solid C favoured; a dose converts or removes nearly all of the main solid within reach, so the amounts may depend on that assumed depth; the co-reactant by itself, from the clean face, goes on depositing its own metal", "500 to 650 °C": "unlimited growth, off the film's composition, with solid C favoured; the co-reactant by itself, from the clean face, goes on depositing its own metal"}, "°C": [100, 150, 200, 250, 300, 350, 400], "Ru in a cycle": [0, 0, 0, 0, 0.034, 0.23, 0.77], "Al in a cycle": [0, 0, 0.017, 0.03, 1.1, 13, 96], "Ru from the precursor alone, with no sink for its carbon": [0, 0, 0, 0, 0, 0.021, 0.085], "Ru from the precursor alone, if its residues can form solids, and its carbon graphite, with no barrier": [0, 0, 0, 0, 0, 0.021, 0.061], "atoms from Al(CH3)2Cl alone, in one dose after a long exposure of the clean face": [0, 0, 0.0052, 0.052, 1.2, 14, 98], "still_changing_in_the_last_cycle": "200 to 225 °C", "where_the_layer_swings_from_cycle_to_cycle_so_that_the_last_ones'_mean_is_given": "425 °C", "C left in broken ligands by its first dose": [0, 0, 0.011, 0.023, 0.052, 0.19, 0.83], "at_275_°C_where_the_cycles_give_no_growth": {"left_on_each_nm2": {"Al*": 5.6, "Cl*": 1.6, "CHCC*": 0.95, "Ru(CO)3*": 0.91}, "most_limiting_step": "None was confirmed. Making Ru(CH2C(CH)CH2)* → Ru* + CH2C(CH)CH2* ten times faster both ways raises the growth a few cycles later from 0.012 to 0.02, the most of 2 tried that pile up no residue, but that gain fades. Over the last 20 of 200 more cycles the mean growth is 0.0077 with that haste, and 0.0079 without. No other step was followed so long."}}, "optB88-vdW": {"outcomes": {"50 to 350 °C": "no growth of RuAl, with solid C favoured", "375 to 400 °C": "self-limited growth, off the film's composition, with solid C favoured", "425 °C": "unlimited growth, off the film's composition, with solid C favoured", "450 to 475 °C": "unlimited growth, off the film's composition, with solid C favoured; a dose converts or removes nearly all of the main solid within reach, so the amounts may depend on that assumed depth", "500 to 650 °C": "unlimited growth, off the film's composition, with solid C favoured"}, "°C": [100, 150, 200, 250, 300, 350, 400], "Ru in a cycle": [0, 0, 0, 0, 0.016, 0.055, 0.53], "Al in a cycle": [0, 0, 0.019, 0, 0.036, 0.12, 1.1], "Ru from the precursor alone, with no sink for its carbon": [0, 0, 0, 0.029, 0, 0.012, 0.076], "Ru from the precursor alone, if its residues can form solids, and its carbon graphite, with no barrier": [0, 0, 0, 0.029, 0, 0.013, 0.098], "still_changing_in_the_last_cycle": "175, 225 and 300 to 325 °C", "C left in broken ligands by its first dose": [0, 0, 0.036, 0.091, 0.2, 0.6, 2.3], "at_350_°C_where_the_cycles_give_no_growth": {"left_on_each_nm2": {"CHCC*": 4.3, "Cl*": 2.4, "Ru(CO)2*": 0.48, "Al*": 0.091}, "most_limiting_step": "H2* → 2 H*, in the dose and purge of H2. Its barrier on the bare face is 0.91 eV. Made ten times faster both ways, it raises the growth a few cycles later from 0.055 to 0.11, the most of 34 tried that pile up no residue. Over the last 20 of 200 more cycles the mean growth is 0.12 with that haste, and 0.055 without."}}, "RPBE": {"outcomes": {"50 °C": "no growth of RuAl", "75 to 250 °C": "no growth of RuAl, with solid C favoured", "275 °C": "no growth of RuAl, with solid C favoured; the co-reactant by itself, from the clean face, goes on depositing its own metal", "300 to 475 °C": "the cycles deposit an excess of the co-reactant's metal, with solid C favoured; the co-reactant by itself, from the clean face, goes on depositing its own metal", "500 to 525 °C": "unlimited growth, off the film's composition, with solid C favoured; the co-reactant by itself, from the clean face, goes on depositing its own metal", "550 to 575 °C": "unlimited growth, off the film's composition, with solid C favoured", "600 to 650 °C": "unlimited growth, off the film's composition"}, "°C": [100, 150, 200, 250, 300, 350, 400], "Ru in a cycle": [0, 0, 0, 0, 0, 0, 0], "Al in a cycle": [0, 0.0066, 0.013, 0.12, 2.1, 22, 96], "Ru from the precursor alone, with no sink for its carbon": [0, 0, 0, 0, 0, 0, 0], "Ru from the precursor alone, if its residues can form solids, and its carbon graphite, with no barrier": [0, 0, 0, 0, 0, 0, 0], "atoms from Al(CH3)2Cl alone, in one dose after a long exposure of the clean face": [0, 0, 0.015, 0.14, 2.3, 22, 96], "still_changing_in_the_last_cycle": "225 to 250 °C", "C left in broken ligands by its first dose": [0, 0, 0, 0.013, 0.026, 0.07, 0.26], "at_275_°C_where_the_cycles_give_no_growth": {"left_on_each_nm2": {"Al*": 5.8, "CH2C(C)CH2*": 0.87, "Ru(CO)2*": 0.7, "Ru(CO)3*": 0.62}}}, "rev-vdW-DF2, if every adsorbate crowds every other": {"50 to 325 °C": "no growth of RuAl, with solid C favoured", "350 °C": "no growth of RuAl, with solid C favoured; the co-reactant by itself, from the clean face, goes on depositing its own metal", "375 to 400 °C": "growth, off the film's composition, with solid C favoured; the co-reactant by itself, from the clean face, goes on depositing its own metal", "425 to 475 °C": "unlimited growth, off the film's composition, with solid C favoured; the co-reactant by itself, from the clean face, goes on depositing its own metal", "500 °C": "unlimited growth, off the film's composition, with solid C favoured; a dose converts or removes nearly all of the main solid within reach, so the amounts may depend on that assumed depth; the co-reactant by itself, from the clean face, goes on depositing its own metal", "525 to 575 °C": "unlimited growth, off the film's composition, with solid C favoured; the co-reactant by itself, from the clean face, goes on depositing its own metal", "600 to 650 °C": "unlimited growth, off the film's composition, with solid C favoured"}, "rev-vdW-DF2, if a metal atom can join or leave the film with one halogen, as at a kink": {"50 to 350 °C": "no growth of RuAl, with solid C favoured", "375 to 500 °C": "unlimited growth, off the film's composition, with solid C favoured", "525 to 550 °C": "unlimited growth, off the film's composition, with solid C favoured; the co-reactant by itself, from the clean face, goes on depositing its own metal", "575 to 650 °C": "unlimited growth, off the film's composition, with solid C favoured"}}, "one_simulated_cycle": {"about": "Cycle 62 of rev-vdW-DF2's simulation at 375 °C, on each nm². Only the largest amounts are given.", "doses": [{"dose": "Ru(tmm)(CO)3", "gases_given_off_less_taken_up": {"CO(g)": 0.81, "Ru(tmm)(CO)3(g)": -0.31, "AlCl(g)": 0.088, "C2H2(g)": 0.088, "H2(g)": 0.032, "CH3CCH(g)": 0.014}, "left_after_its_purge": {"Ru(CO)2*": 2.8, "Cl*": 1.4, "Al*": 0.61, "CHCC*": 0.31, "CH2C(C)CH2*": 0.23, "tmm*": 0.19}, "change_in_solids": {"RuAl2(s)": 0.53, "Ru4Al13(s)": -0.064}}, {"dose": "Al(CH3)2Cl", "gases_given_off_less_taken_up": {"Al(CH3)2Cl(g)": -33000, "Al(CH3)Cl2(g)": 16000, "Al(CH3)3(g)": 16000, "[Al(CH3)2Cl]2(g)": -21, "CH3(g)": 17, "AlCl(g)": 5.8, "AlH(CH3)2(g)": 2.2}, "left_after_its_purge": {"Ru(CO)2*": 2.8, "Cl*": 2.0, "Al*": 1.0, "CHCC*": 0.89, "C2*": 0.12}, "change_in_solids": {"RuAl2(s)": -0.64, "Ru4Al13(s)": 0.15, "RuAl6(s)": 0.031}}, {"dose": "H2", "gases_given_off_less_taken_up": {"H2(g)": -0.7, "AlCl(g)": 0.51, "C2H2(g)": 0.48, "CO(g)": 0.072, "CH3CCH(g)": 0.037, "C2H4(g)": 0.033}, "left_after_its_purge": {"Ru(CO)2*": 2.8, "Cl*": 1.5, "Al*": 0.85, "CHCC*": 0.37, "CH2C(C)CH2*": 0.12}, "change_in_solids": {"RuAl2(s)": 0.33, "Ru4Al13(s)": -0.071}}]}, "simulated_window_up_to_400_°C": {"rev-vdW-DF2": "none", "r²SCAN+rVV10": "none", "optB88-vdW": "none", "RPBE": "none", "agreement": "No functional has one.", "rev-vdW-DF2, if every adsorbate crowds every other": "none", "rev-vdW-DF2, if a metal atom can join or leave the film with one halogen, as at a kink": "none", "self-limited growth, without the window's other conditions": {"rev-vdW-DF2": "none", "r²SCAN+rVV10": "none", "optB88-vdW": "375 to 400 °C", "RPBE": "none"}}}